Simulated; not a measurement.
{"formula": "La3BeScS7", "space_group": "P6_3", "property": "relaxed structure and formation energy", "method": {"name": "r²SCAN", "program": "dft", "known_error": "On compounds other than oxides and halides in our tests, it missed measured formation enthalpies by 0.06 eV per atom and volumes by 1.6% on average. Its competing phases and elements may have used one too. Put on one zero, their energies agreed within 0.13 meV per atom in nine of ten, but about one magnetic run in fifty ended in another state."}, "notes": ["A learned potential took the relaxation's first steps, and DFT finished it. No distortion of lower symmetry was looked for, except any that an order of spins or orbitals brings, so the crystal may be unstable against one.", "The hull is built from a list of measured and predicted phases of these elements, in the same method. Most of those were relaxed by a learned potential and then loosely by DFT, which in a few left the potential's cell as it was.", "In our tests the cohesive energies of 22 transition metals missed by 0.4 eV per atom on average, and a compound carries its elements' errors in proportion.", "A label such as S1 counts that element's sites, in the structure's order.", "Our list of phases has no other structure of this formula, so none was compared.", "The gap in r²SCAN is typically 20 to 30% too narrow, by our tests."], "structure": {"cell": {"a": 10.244, "c": 6.107}, "sites": [["La", "6c", 0.1398, 0.3942, 0], ["Be", "2b", "1/3", "2/3", 0.4121], ["Sc", "2a", 0, 0, 0.2916], ["S", "2b", "1/3", "2/3", 0.7605], ["S", "6c", 0.082, 0.2292, 0.5438], ["S", "6c", 0.1141, 0.5938, 0.2819]], "relaxed_in": "r²SCAN", "before_relaxation": {"source": "a calculated one from the Materials Project", "space_group": "P6_3", "cell": {"a": 10.24, "c": 6.058}, "sites": [["La", "6c", 0.1395, 0.3936, 0], ["Be", "2b", "1/3", "2/3", 0.4112], ["Sc", "2a", 0, 0, 0.2712], ["S", "2b", "1/3", "2/3", 0.7621], ["S", "6c", 0.0808, 0.2312, 0.5242], ["S", "6c", 0.1137, 0.5936, 0.2823]]}}, "values": {"formation_energy_eV_per_atom": -2.19, "energy_above_hull_meV_per_atom": 59, "cohesive_energy_eV_per_atom": 5.55, "band_gap_eV": 1.34, "gap_is_direct": false, "least_direct_gap_eV": 1.35, "density_g_per_cm3": 4.16, "volume_Å3_per_atom": 23.13, "magnetic_order": "none", "dimensions_of_bonding": 3, "is_polar": true, "nearest_neighbours_Å": {"Be–S": 2.13, "Sc–S": 2.56, "La–S": 2.78}, "neighbours": {"La": "8 S (7 at 2.78 to 3.16 and 1 at 3.64 Å) and 1 Be at 3.54 Å", "Be": "4 S (1 at 2.13 and 3 at 2.14 Å) [BeS₄ tetrahedron]", "Sc": "6 S (3 at 2.56 and 3 at 2.57 Å) and 2 Sc at 3.05 Å [ScS₆ octahedron]", "S1": "1 Be at 2.13 Å and 3 La at 2.89 Å", "S2": "2 Sc at 2.56 and 2.57 Å (73° apart) and 4 La (3 at 3.09 to 3.16 and 1 at 3.64 Å)", "S3": "1 Be at 2.14 Å and 3 La (1 at 2.78, 1 at 2.92 and 1 at 2.98 Å)"}, "shortest_distances_of_other_pairs_Å": {"La–Sc": 3.77}, "lowest_mixture_of_other_formulas": [{"formula": "La2S3", "space_group": "Pnma", "share_of_atoms": 0.417, "formation_energy_eV_per_atom": -2.517, "structure_is_from": "the Materials Project"}, {"formula": "LaScS3", "space_group": "Pnma", "share_of_atoms": 0.417, "formation_energy_eV_per_atom": -2.393, "structure_is_from": "the Materials Project"}, {"formula": "BeS", "space_group": "F-43m", "share_of_atoms": 0.167, "formation_energy_eV_per_atom": -1.222, "structure_is_from": "the Materials Project"}], "energy_above_that_mixture_meV_per_atom": 59}, "notes_on_the_results": {"notes": ["Through its 8 S, La shares faces with 2 La and 2 Sc, edges with 4 La and 1 Be, and corners with 6 La, 2 Be and 2 Sc. Through its 4 S, Be shares edges with 3 La, and corners with 6 La. Through its 6 S, Sc shares faces with 6 La and 2 Sc, and corners with 6 La.", "The formation energy is relative to double hcp La, hcp Be, hcp Sc (ferromagnetic in r²SCAN, unlike the real metal; the moments lower that metal by about 40 meV per Sc atom) and orthorhombic S₈.", "The relaxed crystal is itself among the listed phases, one from the Materials Project, and the Materials Project or the COD lists a sample in its space group.", "No moments survive from a start with parallel spins.", "The band gap is indirect, from Γ to K. The least direct gap lies at Γ."]}, "run_times": {"relaxation_and_ground_state": ["r²SCAN single point (24 atoms, 36 k-points, spin-polarised): 2.0 min on 4 vCPUs (Intel Xeon Platinum 8375C).", "r²SCAN single point (24 atoms, 96 k-points): 12 s on 16 vCPUs (AMD EPYC).", "r²SCAN relaxation (24 atoms, 36 k-points, 6 steps): 13 s on 16 vCPUs (AMD EPYC).", "r²SCAN single point with band energies, 2 runs (24 atoms, 36 k-points): 46 s (bands at 18 k-points) and 87 s (bands at 36 k-points) on 4 vCPUs (Intel Xeon 6975P-C).", "Together these used 24 vCPU-minutes."]}}